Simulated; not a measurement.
{"formula": "K2Y4Sn2S11", "space_group": "P4/ncc", "property": "orbital make-up of the electronic states", "method": {"name": "r²SCAN+rVV10, with Löwdin's projections of the states", "program": "our DFT code", "known_error": "In our tests on 61 crystals, our DFT code and VASP agreed within 0.05 eV on a centre and 1 point on a share nine times in ten, but another choice of orbitals often changes a share by 10 to 60% of itself, and typically moves a centre by 0.1 eV, or by 0.3 for an early metal's d and 0.7 for a metal's p."}, "notes": ["Our DFT code projects the states on free atoms' orbitals, made orthogonal by Löwdin's method, and our own script averages over energy, so counts and shares are approximate.", "A shell's centre is the mean energy of the middle 80% of its filled states, over all its element's atoms, and its marks are the means around their 10% and 90% points. Its count includes its share of the bonds, so a formally empty shell has one too.", "Energies are from the valence-band top, and states are counted down to −17 eV. A shell may have gaps between its marks, so its centre is a mean and needn't be a level. Weight in a distant band can pull a mark far out, and the centre too.", "The shares of the highest filled and the lowest empty state are means over any states that are degenerate with them. Those within 0.3 eV can differ, since a flatter band nearby can outweigh that state.", "The rest of the states lies in shells that aren't named, such as most elements' outer s, or in no orbital, as between the atoms. Most metals' empty p shells aren't projected on, so their neighbours' counts and shares take in part of that weight.", "The d shell of Y is wide enough to take in part of the neighbours' states, so its weight in the filled states can be too high.", "These states are calculated without spin–orbit coupling, which would split Sn 5p.", "The remaining notes are on the crystal's structure and ground state.", "The gap in r²SCAN+rVV10 is typically 20 to 30% too narrow, by our tests."], "structure": {"origin_choice": 2, "cell": {"a": 8.599, "c": 28.007}, "sites": [["K", "4c", 0.25, 0.25, 0.1261], ["K", "4c", 0.25, 0.25, 0.3038], ["Y", "16g", 0.0514, 0.644, 0.0549], ["Sn", "8e", 0.75, 0.25, 0.1907], ["S", "4c", 0.25, 0.25, 0.4413], ["S", "8f", 0.1015, 0.8985, 0.25], ["S", "16g", 0.0573, 0.6461, 0.9547], ["S", "16g", 0.0727, 0.5878, 0.1487]], "relaxed_in": "r²SCAN+rVV10", "starting_structure": "a calculated one from the Materials Project"}, "values": {"filled_shells": {"K 3p": {"electrons_per_atom": 6.0, "centre_eV": -12.51, "lower_mark_eV": -12.7, "upper_mark_eV": -12.3}, "Y 4d": {"electrons_per_atom": 1.8, "centre_eV": null, "lower_mark_eV": null, "upper_mark_eV": -1.0}, "Sn 5s": {"electrons_per_atom": 1.2, "centre_eV": -7.53, "lower_mark_eV": -12.9, "upper_mark_eV": -5.2}, "Sn 5p": {"electrons_per_atom": 1.9, "centre_eV": null, "lower_mark_eV": null, "upper_mark_eV": -1.5}, "S 3p": {"electrons_per_atom": 4.8, "centre_eV": -1.64, "lower_mark_eV": -3.4, "upper_mark_eV": -0.4}}, "shares_within_0.3_eV_of_the_valence_band_top_percent": {"S 3p": 95, "Y 4d": 2, "the rest": 2}, "shares_within_0.3_eV_of_the_conduction_band_bottom_percent": {"Y 4d": 84, "S 3p": 10, "the rest": 6}, "shares_of_the_highest_filled_state_percent": {"S 3p": 96, "Y 4d": 1, "the rest": 2}, "shares_of_the_lowest_empty_state_percent": {"Y 4d": 86, "S 3p": 8, "the rest": 6}}, "ground_state": {"method": "r²SCAN+rVV10", "program": "our DFT code", "energy_above_hull_meV_per_atom": 21, "magnetic_order": "none"}, "notes_on_the_results": {"notes": ["Part of Y 4d lies far down, among the s bands, which pull its lower mark down to −11.6 eV, and can pull its centre too, which comes out at −3.22 eV, so neither is given as a value.", "Part of Sn 5p lies far down, among the s bands, which pull its lower mark down to −11.6 eV, and can pull its centre too, which comes out at −4.96 eV, so neither is given as a value.", "The highest energy at which K 3p holds most of the states is −12.32 eV, with no empty range between that and the next filled states."]}, "run_times": {"this_property": ["Our DFT code, r²SCAN+rVV10 single point with density of states (76 atoms, 3×3×3 k-mesh, 147-point k-mesh for the density of states): 7.6 min on 16 vCPUs (Intel Xeon)."]}}